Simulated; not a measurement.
{"formula": "HfZr2Ni3PdAs4", "space_group": "Pm", "property": "Bader charges", "method": {"name": "r²SCAN, with Bader's analysis of the density", "program": "our DFT code", "known_error": "In our tests on over 100 crystals, our DFT code's and VASP's mean charges of an element differed by 0.01 e in the median, and by about 0.3 e at most, in perchlorates, where our DFT code's match a calculation with all the electrons."}, "notes": ["Sites are numbered by element in the order of the structure's list, and are given only where an element's atoms differ by 0.05 e or more.", "A Bader charge is not an oxidation state: in a salt it's usually smaller, and in an alloy it also counts how the atoms share the space.", "Our own script averages the atoms' charges, and gives any maximum of the density on a bond between two like atoms of a non-metal or metalloid to those atoms.", "Electrons between the atoms, as in an electride, count as an atom's unless the density has a maximum there.", "The values leave out spin–orbit coupling."], "structure": {"cell": {"a": 6.548, "b": 3.824, "c": 7.317, "beta": 90.16}, "sites": [["Hf", "1a", 0, 0, 0], ["Zr", "1b", 0.058, 0.5, 0.3817], ["Zr", "1b", 0.5456, 0.5, 0.5102], ["Ni", "1a", 0.3632, 0, 0.2522], ["Ni", "1a", 0.9046, 0, 0.6353], ["Ni", "1b", 0.1498, 0.5, 0.7536], ["Pd", "1b", 0.6691, 0.5, 0.1205], ["As", "1a", 0.2704, 0, 0.5904], ["As", "1a", 0.7648, 0, 0.3272], ["As", "1b", 0.2853, 0.5, 0.0624], ["As", "1b", 0.7787, 0.5, 0.7989]], "relaxed_in": "r²SCAN", "starting_structure": "a calculated one from the Open Quantum Materials Database"}, "values": {"mean_charges_e": {"Hf": 1.74, "Zr": 1.6, "Ni": -0.22, "Pd": -0.44, "As": -0.96}, "charges_of_unlike_sites_e": {"As1": -1.02, "As2": -1.13, "As3": -0.93, "As4": -0.76}, "mean_basin_volumes_Å3": {"Hf": 13.6, "Zr": 13.8, "Ni": 13.1, "Pd": 19.0, "As": 20.9}}, "ground_state": {"method": "r²SCAN", "program": "our DFT code", "energy_above_hull_meV_per_atom": 38, "magnetic_order": "none"}, "run_times": {"this_property": ["Our DFT code, r²SCAN single point with Bader charges (11 atoms, 480 k-points): 35 s on 16 vCPUs (AMD EPYC)."]}}